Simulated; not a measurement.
{"material": "amorphous Si₆₀K₂₁Ca₁₉ oxide", "family": "silicate glasses and oxynitrides", "design": {"base": "Si", "second": "K", "second_percent": 21, "third": "Ca", "third_percent": 19, "fourth": null, "fourth_percent": 0, "nitrogen": 0}, "nominal_atomic_percent": {"Ca": 7.62, "K": 8.42, "O": 59.92, "Si": 24.05}, "method": "One cell of this glass, which learned potentials quenched from the melt and DFT then relaxed. One cell's values scatter about the glass's. Springs kept the hot anions from pairing. So fast a quench leaves more disorder than a real glass has, and the composition may really crystallise or unmix. VASP then calculated the cells in r²SCAN+rVV10 at one k-point, without spin. A cell counts as relaxed if no force is over 0.15 eV/Å. A learned potential proposes how the ions follow a strain or a field, and directions in which it slides are pinned. That can leave one cell's modulus a fifth too high. The moduli are Voigt's averages, an upper bound. Neighbours are counted within 1.32 times the cation's usual distance to its three nearest anions, and their means are over the cations. The mean bond length averages each kind of bond's median. The formation energy is from the elements' crystals and molecules, whose runs had their own cutoff and k-meshes, with no correction. The electrons' responses are plain r²SCAN's. The spectrum is of independent electrons on a finer mesh, with the empty bands raised by HSE06's shift. Tauc's line is fitted where α is 30,000 to 200,000 per cm, and no gap is given where it ends well below the cells' lowest transitions. The index is at 633 nm, from ε∞ in a finite field, with that spectrum's dispersion.", "check_against_measurements": {"summary": "Against measurements on dense films and bulk glasses of oxides and oxynitrides, this method's mean error, and its root-mean-square error in a change, were: density 1% low and 5% (45 cases); Young's modulus 18% low and 21% (29 cases); index 1% high and 3% (34 cases); dielectric constant κ 3% low and 37% (76 cases); Tauc gap 13% low and 23% (31 cases, and 1 with no value). Over amorphous materials of all sorts, they were 1% high and 2% for 50 bond lengths, and 1% high and 13% for 53 coordination numbers. No formation energy or thermal conductivity was compared.", "properties": {"density": {"bar": "met", "least_change_taken_as_resolved": "12%"}, "Young's modulus": {"bar": "missed, with an error in a change of 21% (23% among films), against a bar of 11% and 64% for predicting no change", "least_change_taken_as_resolved": "26%"}, "refractive index": {"bar": "missed, with an error in a change of 4.1% among films, against a bar of 3.5% and 19% for predicting no change", "least_change_taken_as_resolved": "7%"}, "dielectric constant κ": {"bar": "missed, with an error in a change of 37% (45% among films), against a bar of 15% and 90% for predicting no change", "least_change_taken_as_resolved": "57%"}, "Tauc gap": {"bar": "missed, with an error in a change of 23%, against a bar of 9% and 39% for predicting no change", "least_change_taken_as_resolved": "26%"}, "mean bond length": {"bar": "missed, with an error in a change of 2.7% among films, against a bar of 2% and 22% for predicting no change", "least_change_taken_as_resolved": "4%"}, "mean coordination number": {"bar": "missed, with an error in a change of 13% (15% among films), against a bar of 10% and 69% for predicting no change", "least_change_taken_as_resolved": "17%"}}}, "atoms_in_the_cell": {"Ca": 7, "K": 8, "O": 59, "Si": 24}, "density_g_per_cm3": 2.252, "youngs_modulus_gpa": 51.401, "mean_coordination": 4.795, "mean_bond_length_angstrom": 2.121, "formation_energy_ev_per_atom": -2.971, "bulk_modulus_gpa": 29.018, "shear_modulus_gpa": 21.332, "failures": [], "structure_from_the_learned_potential": {"cubic_cell_side_angstrom": 11.785, "positions_angstrom": {"Ca": [[9.931, 10.785, 7.334], [10.066, 5.891, 3.277], [2.157, 10.121, 8.644], [2.285, 0.618, 11.233], [5.805, 7.508, 4.893], [2.713, 10.581, 3.195], [2.537, 7.193, 2.782]], "K": [[7.295, 1.814, 6.584], [11.339, 8.505, 0.658], [5.262, 6.989, 9.791], [11.213, 2.026, 4.392], [5.565, 11.165, 9.696], [8.569, 7.258, 6.83], [4.545, 4.12, 2.814], [11.195, 9.515, 4.575]], "O": [[5.435, 10.575, 2.593], [3.96, 1.432, 10.08], [6.205, 8.076, 7.154], [8.766, 10.303, 3.084], [2.605, 5.359, 1.457], [7.601, 2.516, 1.212], [0.278, 6.201, 2.256], [4.996, 5.43, 5.026], [1.893, 8.67, 4.395], [2.265, 9.07, 1.448], [7.028, 0.177, 4.282], [2.87, 3.868, 5.635], [1.191, 0.206, 9.313], [10.415, 3.83, 10.459], [9.453, 11.67, 5.277], [0.332, 3.997, 6.279], [5.228, 1.434, 2.811], [10.322, 5.804, 5.5], [3.953, 8.61, 6.031], [4.708, 8.063, 2.946], [8.044, 11.674, 8.396], [4.271, 2.666, 0.567], [2.83, 11.34, 6.669], [4.841, 1.474, 6.693], [9.601, 7.92, 2.365], [10.658, 8.644, 7.683], [1.478, 8.367, 7.027], [2.96, 7.689, 11.066], [0.07, 6.228, 7.661], [10.313, 0.265, 9.551], [2.614, 6.433, 5.554], [9.282, 3.797, 2.943], [1.43, 1.711, 6.239], [5.883, 0.644, 0.441], [0.395, 3.951, 0.737], [0.21, 1.813, 10.998], [4.173, 4.103, 9.958], [4.167, 9.05, 8.668], [10.145, 2.323, 0.91], [4.052, 5.257, 7.546], [4.403, 11.54, 4.668], [9.078, 1.138, 2.958], [11.393, 2.36, 8.516], [9.986, 4.48, 7.806], [2.344, 5.806, 9.394], [2.206, 3.477, 8.149], [6.277, 2.732, 10.694], [5.336, 10.633, 6.943], [8.823, 2.39, 8.912], [0.758, 6.293, 11.469], [8.124, 0.841, 10.937], [4.788, 9.105, 0.483], [2.767, 10.284, 10.874], [1.233, 11.645, 4.43], [7.857, 8.075, 4.332], [0.248, 11.147, 6.863], [7.078, 8.682, 1.821], [3.29, 0.32, 1.44], [0.832, 7.989, 9.459]], "Si": [[4.591, 1.21, 1.309], [8.617, 11.679, 3.928], [3.161, 9.125, 0.103], [3.19, 4.597, 8.761], [4.384, 0.041, 6.327], [9.004, 2.519, 2.071], [1.381, 0.079, 6.011], [11.164, 3.043, 11.695], [11.071, 5.159, 6.72], [4.626, 2.71, 10.692], [1.732, 6.925, 10.357], [1.732, 3.22, 6.607], [2.451, 8.055, 5.747], [10.149, 3.336, 8.921], [8.328, 8.696, 2.928], [11.729, 1.105, 9.507], [4.967, 9.066, 7.299], [5.584, 0.043, 3.605], [8.751, 0.817, 9.441], [1.06, 5.416, 1.091], [0.195, 7.813, 7.917], [3.718, 5.241, 5.923], [5.506, 9.045, 1.961], [7.02, 1.711, 11.727]]}}, "structure_relaxed_by_dft": {"cubic_cell_side_angstrom": 11.77, "positions_angstrom": {"Ca": [[9.906, 10.771, 7.328], [10.127, 5.898, 3.264], [2.118, 10.107, 8.644], [2.276, 0.622, 11.234], [5.759, 7.496, 4.898], [2.721, 10.538, 3.222], [2.566, 7.148, 2.785]], "K": [[7.225, 1.87, 6.65], [11.374, 8.463, 0.68], [5.222, 6.957, 9.732], [11.315, 2.021, 4.255], [5.576, 11.048, 9.78], [8.531, 7.254, 6.814], [4.871, 4.262, 2.547], [11.182, 9.52, 4.565]], "O": [[5.435, 10.584, 2.623], [3.962, 1.354, 10.033], [6.148, 8.047, 7.151], [8.724, 10.332, 3.092], [2.687, 5.343, 1.417], [7.574, 2.544, 1.206], [0.35, 6.19, 2.22], [4.92, 5.41, 4.893], [1.873, 8.63, 4.368], [2.271, 9.044, 1.474], [7.01, 0.222, 4.314], [2.805, 3.828, 5.592], [1.207, 0.227, 9.299], [10.433, 3.858, 10.468], [9.456, 11.69, 5.284], [0.28, 3.964, 6.25], [5.198, 1.461, 2.82], [10.294, 5.817, 5.494], [3.919, 8.614, 6.01], [4.714, 8.068, 2.934], [8.021, 11.663, 8.404], [4.226, 2.621, 0.523], [2.81, 11.309, 6.68], [4.779, 1.5, 6.733], [9.603, 7.936, 2.424], [10.623, 8.609, 7.693], [1.451, 8.361, 7.007], [2.973, 7.69, 11.071], [0.096, 6.196, 7.644], [10.303, 0.26, 9.559], [2.585, 6.409, 5.564], [9.23, 3.86, 2.919], [1.377, 1.68, 6.26], [5.87, 0.627, 0.476], [0.455, 3.913, 0.762], [0.205, 1.803, 10.997], [4.166, 4.04, 9.898], [4.111, 9.027, 8.659], [10.134, 2.351, 0.929], [4.092, 5.163, 7.454], [4.385, 11.553, 4.691], [9.048, 1.18, 2.965], [11.371, 2.363, 8.516], [9.96, 4.488, 7.815], [2.468, 5.86, 9.325], [2.153, 3.499, 8.131], [6.261, 2.687, 10.674], [5.31, 10.626, 6.961], [8.811, 2.395, 8.964], [0.814, 6.21, 11.404], [8.121, 0.81, 10.963], [4.781, 9.151, 0.487], [2.722, 10.277, 10.877], [1.231, 11.604, 4.439], [7.773, 8.134, 4.333], [0.243, 11.077, 6.881], [7.084, 8.704, 1.793], [3.269, 0.293, 1.464], [0.846, 7.961, 9.444]], "Si": [[4.562, 1.198, 1.325], [8.598, 11.708, 3.946], [3.15, 9.127, 0.119], [3.212, 4.576, 8.696], [4.355, 0.056, 6.354], [8.975, 2.555, 2.072], [1.36, 0.05, 6.026], [11.17, 3.048, 11.698], [11.038, 5.147, 6.711], [4.61, 2.648, 10.637], [1.778, 6.91, 10.32], [1.683, 3.197, 6.594], [2.423, 8.033, 5.736], [10.136, 3.347, 8.935], [8.308, 8.722, 2.937], [11.715, 1.105, 9.498], [4.921, 9.057, 7.292], [5.567, 0.078, 3.631], [8.739, 0.811, 9.458], [1.136, 5.381, 1.063], [0.188, 7.786, 7.909], [3.68, 5.186, 5.845], [5.51, 9.07, 1.961], [7.006, 1.688, 11.73]]}}, "run_times": ["melt and quench on the learned potential PET-MAD-S 1.6 (with VASP's single points, to correct its pressure), 6 runs (97 to 101 atoms): 4,180 to 4,886 s each on 4 vCPUs (Intel Xeon).", "r²SCAN+rVV10 relaxation in VASP, 6 runs (97 to 101 atoms): 329 to 1,435 s each on 16 vCPUs (AMD EPYC, Intel Xeon).", "r²SCAN response to a field in VASP, 4 runs (97 to 101 atoms): 962 to 2,246 s each on 16 vCPUs (AMD EPYC, Intel Xeon).", "r²SCAN response to a field in VASP (again, by damped steps, as the Born charges had missed their sum rule), 2 runs (98 to 100 atoms): 1,290 to 2,530 s each on 16 vCPUs (AMD EPYC, Intel Xeon).", "r²SCAN+rVV10 force constants in VASP, 4 runs (97 to 101 atoms): 521 to 732 s each on 16 vCPUs (AMD EPYC, Intel Xeon).", "r²SCAN+rVV10 elastic constants in VASP, 6 runs (97 to 101 atoms): 994 to 1,641 s each on 16 vCPUs (AMD EPYC).", "HSE06 levels in VASP, 4 runs (97 to 101 atoms): 164 to 233 s each on 16 vCPUs (AMD EPYC, Intel Xeon).", "r²SCAN optical spectrum in VASP, 4 runs (97 to 101 atoms): 440 to 1,140 s each on 16 vCPUs (AMD EPYC, Intel Xeon)."]}